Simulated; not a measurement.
{"formula": "YPdSn3", "space_group": "I4mm", "property": "relaxed structure and formation energy", "method": {"name": "r²SCAN", "program": "dft", "known_error": "On alloys and other crystals with few anions or none in our tests, it missed measured formation enthalpies by 0.05 eV per atom and volumes by 1.5% on average. Its competing phases and elements may have used any of our builds. Put on one zero, their energies agreed within 0.13 meV per atom in nine of ten, but about one magnetic run in fifty ended in another state."}, "notes": ["The values with spin–orbit coupling rest on a further run, with no atom moved. All the others leave it out.", "The hull is built from a list of measured and predicted phases of these elements, in the same method. Most of those were relaxed by a learned potential and then loosely by DFT, which in a few left the potential's cell as it was.", "In our tests the cohesive energies of 22 transition metals missed by 0.4 eV per atom on average, and a compound carries its elements' errors in proportion.", "The states at the Fermi level are averaged over about 0.1 eV.", "A label such as Sn1 counts that element's sites, in the structure's order.", "The formation energy is relative to hcp Y (ferromagnetic in r²SCAN, unlike the real metal; the moments lower that metal by about 40 meV per Y atom), fcc Pd (ferromagnetic in r²SCAN, unlike the real metal; the moments lower that metal by about 10 meV per Pd atom) and grey Sn.", "Our list of phases has no other structure of this formula, so none was compared.", "r²SCAN puts grey tin, the reference for Sn, about 0.1 eV per atom too far below white tin, the metal (against the real difference in Mehl et al., arXiv:2010.07168). So a metal's formation energy can be about 0.1 eV too high for each Sn atom, as our fit to measured intermetallics also finds, with a wide scatter. That changes its energy above the hull only where elemental Sn is a competing phase."], "caution": "Some of these results are doubtful; see the notes after them.", "structure": {"cell": {"a": 4.829, "c": 10.808}, "sites": [["Y", "2a", 0, 0, 0], ["Pd", "2a", 0, 0, 0.3148], ["Sn", "2a", 0, 0, 0.5511], ["Sn", "4b", 0, 0.5, 0.2205]], "relaxed_in": "r²SCAN", "before_relaxation": {"source": "a guess, made by putting other elements into a known structure and scaling its cell", "space_group": "I4mm", "cell": {"a": 4.841, "c": 10.485}, "sites": [["Y", "2a", 0, 0, 0], ["Pd", "2a", 0, 0, 0.3519], ["Sn", "2a", 0, 0, 0.6035], ["Sn", "4b", 0, 0.5, 0.2439]]}}, "values": {"formation_energy_eV_per_atom": -0.402, "energy_above_hull_meV_per_atom": 199, "cohesive_energy_eV_per_atom": 4.0, "band_gap_eV": 0.0, "states_at_fermi_level_per_eV_per_atom": 0.27, "unenhanced_sommerfeld_coefficient_mJ_per_K2_per_mol_of_atoms": 0.63, "density_g_per_cm3": 7.27, "volume_Å3_per_atom": 25.2, "magnetic_order": "none", "formation_energy_with_spin_orbit_eV_per_atom": -0.399, "band_gap_with_spin_orbit_eV": 0.0, "states_at_fermi_level_with_spin_orbit_per_eV_per_atom": 0.27, "dimensions_of_bonding": 3, "is_polar": true, "nearest_neighbours_Å": {"Pd–Sn": 2.55, "Y–Sn": 3.39}, "neighbours": {"Y": "12 Sn (4 at 3.39, 4 at 3.46 and 4 at 3.87 Å) and 5 Pd (1 at 3.40 and 4 at 3.96 Å)", "Pd": "5 Sn (1 at 2.55 and 4 at 2.62 Å) and 5 Y (1 at 3.40 and 4 at 3.96 Å)", "Sn1": "1 Pd at 2.55 Å, 4 Sn at 3.03 Å and 4 Y at 3.46 Å", "Sn2": "2 Pd at 2.62 Å (134° apart), 2 Sn at 3.03 Å and 4 Y (2 at 3.39 and 2 at 3.87 Å) [4 more Sn at 3.41 Å]"}, "lowest_mixture_of_other_formulas": [{"formula": "YPdSn2", "space_group": "Pnma", "share_of_atoms": 0.8, "formation_energy_eV_per_atom": -0.751, "structure_is_from": "Alexandria"}, {"formula": "Sn", "share_of_atoms": 0.2}], "energy_above_that_mixture_meV_per_atom": 199}, "notes_on_the_results": {"notes": ["DFT reaches this structure both by itself and after a learned potential has taken the relaxation's first steps. No distortion of lower symmetry was looked for, except any that an order of spins or orbitals brings, so the crystal may be unstable against one.", "The crystal's relaxation moved far from the starting structure.", "No lower state came from starting with parallel or opposed spins."]}, "run_times": {"relaxation_and_ground_state": ["The learned potential PET-MAD, first guess at the structure, which DFT may not use (5 atoms): 16 s on 4 vCPUs (AMD EPYC).", "r²SCAN single point, 9 runs: from 8 s (5 atoms, 256 k-points, light settings) to 29 s (10 atoms, 128 k-points, spin-polarised, light settings) on 4 vCPUs (AMD EPYC), summing to 2.2 min.", "r²SCAN single point (10 atoms, 128 k-points, spin-polarised, light settings): 13 s on 16 vCPUs (AMD EPYC).", "r²SCAN relaxation, 2 runs (5 atoms): 16 s (128 k-points, 7 steps) and 18 s (288 k-points, 6 steps) on 4 vCPUs (AMD EPYC).", "r²SCAN relaxation (5 atoms, 800 k-points, 5 steps): 11 s on 16 vCPUs (AMD EPYC).", "r²SCAN single point with band energies (5 atoms, 400 k-points, bands at 153 k-points): 27 s on 4 vCPUs (AMD EPYC).", "r²SCAN single point with density of states (5 atoms, 147 k-points, 1,176-point k-mesh for the density of states): 13 s on 4 vCPUs (AMD EPYC).", "r²SCAN+SOC single point with density of states (5 atoms, 147 k-points, 1,176-point k-mesh for the density of states): 15 s on 16 vCPUs (AMD EPYC).", "Together these used 25 vCPU-minutes."]}}